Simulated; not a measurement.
{"formula": "TlCeIn2I6", "space_group": "R3", "property": "effective masses", "method": {"name": "r²SCAN+U without spin–orbit coupling or phonons, as the bare bands' conductivity masses, averaged over each edge's carriers at 300 K", "program": "The DFT code and BoltzTraP2 26.3.1", "known_error": "We have no test on magnets or on bands as narrow as its electrons', whose masses depend strongly on the functional and the U, and whose real carriers often hop as small polarons."}, "notes": ["A carrier's mass is the harmonic mean over directions.", "The distance to the next band is the least at one k-point, among the states within 0.1 eV of the edge.", "A density-of-states mass is that of one band with both spins which would hold as many carriers.", "Spin–orbit coupling on its heavy atoms can change the masses markedly.", "The moments are held in their order, which a real crystal may have lost at 300 K. Another order, even of nearly the same energy, can halve or double a heavy mass.", "Values are capped at 50 mₑ. A heavier mass is only rough, and the interpolation's noise can make it far too light.", "These masses can depend strongly on the U, and with the same U two codes differed by a quarter in one of our tests. Real carriers in such a crystal may hop as small polarons, which are left out.", "Coordinates of k are in the reciprocal axes of the conventional cell.", "The remaining notes are on the crystal's structure and ground state.", "In our tests on UO₂, CeO₂ and CeF₃, the gap in r²SCAN+U was about 1 to 3 eV too narrow (against the measured gaps in Chen and Kaltsoyannis, J. Phys. Chem. C 126, 11426, 2022; Lukens et al., Chemical Science, 2023; and Itoh et al., Journal of Luminescence, 2009).", "r²SCAN+U can choose the wrong magnetic order, or give one to a crystal that really has none."], "caution": "Some of these results are doubtful; see the notes after them.", "values": {"electron_mass_mₑ": "over 50", "electron_density_of_states_mass_mₑ": 22, "effective_density_of_conduction_states_at_300_K_per_cm3": 2.5e+21, "conduction_bottom_at": "zone-boundary point k = (0, 0.5, 1)", "distance_to_the_next_conduction_band_of_its_spin_eV": 0.0, "distance_to_the_conduction_bottom_of_the_other_spin_eV": 0.89, "hole_mass_mₑ": 1.2, "hole_masses_by_direction_mₑ": {"in the ab plane": 0.96, "along c": 2.4}, "hole_density_of_states_mass_mₑ": 1.1, "effective_density_of_valence_states_at_300_K_per_cm3": 3e+19, "valence_top_at": "Γ", "distance_to_the_next_valence_band_of_its_spin_eV": 0.3, "distance_to_the_valence_top_of_the_other_spin_eV": 0.01}, "structure": {"cell": {"a": 8.672, "c": 22.238}, "sites": [["Tl", "3a", 0, 0, 0], ["Ce", "3a", 0, 0, 0.4907], ["In", "3a", 0, 0, 0.2923], ["In", "3a", 0, 0, 0.8032], ["I", "9b", 0.0062, 0.3849, 0.2326], ["I", "9b", 0.0486, 0.6668, 0.0674]], "relaxed_in": "r²SCAN+U (U = 1 eV on Ce)", "starting_structure": "a calculated one from the Alexandria database"}, "ground_state": {"method": "r²SCAN+U", "program": "dft", "energy_above_hull_meV_per_atom": 39, "magnetic_order": "ferromagnetic", "kind_of_order_is_decided_in_this_method": false}, "notes_on_the_results": {"notes": ["Electrons, whose edge lies at the zone-boundary point k = (0, 0.5, 1): 99 mₑ in all directions. Their density-of-states mass, that of one band with both spins which would hold as many carriers as all their valleys do, is 21.7 mₑ. At the edge's own wavevector, the next band of its spin lies 0.01 eV higher. Among the states within 0.1 eV of the edge, that vertical distance falls to zero. The other spin's edge lies about 0.89 eV higher.", "HSE06 puts the conduction bottom at zone-boundary point k = (0.5, 0, 0.5), so the electrons' masses may differ from these.", "The gap of these bands, 1.67 eV, is well under HSE06's, 3.00, so their edges may be other states than the real ones, or have other shapes.", "The conduction band may be cerium's 4f, which r²SCAN misplaces.", "The remaining notes are on the crystal's structure and ground state.", "The magnetic order is undecided, since the lowest states are too close to rank with confidence. The spins lie 8.7 Å or more apart and hardly couple, so they would be paramagnetic at all but the lowest temperatures."]}, "run_times": {"this_property": ["r²SCAN+U single point with band energies, 5 runs (10 atoms, 128 k-points, spin-polarised): from 92 s (bands at 80 k-points) to 7.4 min (bands at 320 k-points) on 16 vCPUs (Intel Xeon), summing to 21 min.", "BoltzTraP2, band interpolation and Boltzmann transport (10 atoms, 8 bands, 178 irreducible k-points): 6 s on 4 vCPUs (Intel Xeon).", "Together these used 5.7 vCPU-hours."]}}